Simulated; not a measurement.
{"formula": "Y3CoAl3Sn2", "space_group": "P-62m", "property": "orbital make-up of the electronic states", "method": {"name": "r²SCAN, with Löwdin's projections of the states", "program": "our DFT code", "known_error": "In our tests on 61 crystals, our DFT code and VASP agreed within 0.05 eV on a centre and 1 point on a share nine times in ten, but another choice of orbitals often changes a share by 10 to 60% of itself, and typically moves a centre by 0.1 eV, or by 0.3 for an early metal's d and 0.7 for a metal's p."}, "notes": ["Our DFT code projects the states on free atoms' orbitals, made orthogonal by Löwdin's method, and our own script averages over energy, so counts and shares are approximate.", "A shell's centre is the mean energy of the middle 80% of its filled states, over all its element's atoms, and its marks are the means around their 10% and 90% points. Its count includes its share of the bonds, so a formally empty shell has one too.", "Energies are from the Fermi level, and states are counted down to −12 eV, or −17 for Y 4d, Al 3p, Sn 5s and Sn 5p. A shell may have gaps between its marks, so its centre is a mean and needn't be a level. Weight in a distant band can pull a mark far out, and the centre too.", "Densities of states are of both spins, and are converged to about 5%, except beside narrow peaks and in dips. Those at the Fermi level are averaged over about 0.1 eV, so beside a steep edge they take in its tail.", "The rest of the states lies in shells that aren't named, such as most elements' outer s, or in no orbital, as between the atoms. Most metals' empty p shells aren't projected on, so their neighbours' counts and shares take in part of that weight.", "The d shell of Y is wide enough to take in part of the neighbours' states, so its weight in the filled states and at the Fermi level can be too high.", "These states are calculated without spin–orbit coupling, which would split Sn 5p.", "The remaining notes are on the crystal's structure and ground state.", "r²SCAN puts the magnetic metals Cr, Fe and Co too low in energy beside many of their compounds, so one that has been made can seem unstable, most of all where that element is among its competing phases."], "caution": "The crystal's structure or ground state is in some doubt; see the notes after the results.", "structure": {"cell": {"a": 7.214, "c": 4.272}, "sites": [["Y", "3f", 0.3834, 0, 0], ["Co", "1a", 0, 0, 0], ["Al", "3g", 0.7842, 0, 0.5], ["Sn", "2d", "1/3", "2/3", 0.5]], "relaxed_in": "r²SCAN", "starting_structure": "a calculated one from the Alexandria database"}, "values": {"filled_shells": {"Y 4d": {"electrons_per_atom": 2.2, "centre_eV": -2.4, "lower_mark_eV": -6.5, "upper_mark_eV": -0.6}, "Co 3d": {"electrons_per_atom": 7.9, "centre_eV": -1.74, "lower_mark_eV": -2.7, "upper_mark_eV": -1.0}, "Al 3p": {"electrons_per_atom": 2.2, "centre_eV": -3.36, "lower_mark_eV": -7.6, "upper_mark_eV": -1.1}, "Sn 5s": {"electrons_per_atom": 1.2, "centre_eV": -8.09, "lower_mark_eV": -9.4, "upper_mark_eV": -4.3}, "Sn 5p": {"electrons_per_atom": 3.0, "centre_eV": -2.78, "lower_mark_eV": -5.5, "upper_mark_eV": -1.1}}, "states_at_the_fermi_level_per_eV_per_atom": 0.32, "mean_states_per_eV_per_atom_in_ranges_from_the_fermi_level": {"−1.5 to 0 eV": 0.59, "−0.3 to 0 eV": 0.26, "0 to 0.3 eV": 0.45, "0 to 1.5 eV": 0.45}, "shares_at_the_fermi_level_percent": {"Y 4d": 48, "Co 3d": 21, "Al 3p": 15, "Sn 5p": 8, "Sn 5s": 1, "the rest": 7}, "states_at_the_fermi_level_per_eV_per_atom_of_its_element": {"Y 4d": 0.47, "Co 3d": 0.6, "Al 3p": 0.15, "Sn 5s": 0.009, "Sn 5p": 0.11}}, "ground_state": {"method": "r²SCAN", "program": "our DFT code", "energy_above_hull_meV_per_atom": 57, "magnetic_order": "antiferromagnetic", "kind_of_order_is_decided_in_this_method": false}, "notes_on_the_results": {"notes": ["Within 1.5 eV of the Fermi level the density of states, per eV and atom and averaged over about 0.1 eV, is highest (1.51) at −1.45 eV. It stays above half of that from −2.43 to −0.93 eV, which reaches beyond those 1.5 eV. Within 1.5 eV of the Fermi level it is lowest (0.17) at −0.40 eV.", "The remaining notes are on the crystal's structure and ground state.", "The magnetic order is undecided, since the lowest states are too close to rank with confidence. DFT often gives a metal weak moments that the real one lacks, so this one's may not be real."]}, "run_times": {"this_property": ["Our DFT code, r²SCAN single point with density of states (18 atoms, 144 k-points, 968-point k-mesh for the density of states, spin-polarised): 78 s on 16 vCPUs (AMD EPYC)."]}}